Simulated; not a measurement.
{"formula": "Fe2Ni9Sb", "space_group": "P4/mmm", "property": "relaxed structure and formation energy", "method": {"name": "r²SCAN", "program": "dft", "known_error": "On magnetic metals in our tests, it missed measured formation enthalpies by 0.08 eV per atom and volumes by 2% on average. Its competing phases and elements may have used any of our builds. Put on one zero, their energies agreed within 0.13 meV per atom in nine of ten, but about one magnetic run in fifty ended in another state."}, "notes": ["A learned potential took the relaxation's first steps, and DFT finished it. No distortion of lower symmetry was looked for, except any that an order of spins or orbitals brings, so the crystal may be unstable against one.", "The values with spin–orbit coupling rest on a further run, with no atom moved and the spins started along c. All the others leave it out.", "The hull is built from a list of measured and predicted phases of these elements, in the same method. Most of those were relaxed by a learned potential and then loosely by DFT, which in a few left the potential's cell as it was.", "In our tests the cohesive energies of 22 transition metals missed by 0.4 eV per atom on average, and a compound carries its elements' errors in proportion.", "The states at the Fermi level are averaged over about 0.1 eV.", "A label such as Ni1 counts that element's sites, in the structure's order.", "Our list of phases has no other structure of this formula, so none was compared.", "r²SCAN puts the magnetic metals Cr, Fe and Co too low in energy beside many of their compounds, so one that has been made can seem unstable, most of all where that element is among its competing phases. In our tests, the formation energies of CoSb, Co₂P, Zr₂Co, HfCo₂, FeGe, FeSi and Cr₃Si lay about 0.1 to 0.2 eV per atom above measured ones, but those of Pt's alloys with Cr or Fe (CrPt₃, FePt, FePt₃ and Fe₃Pt) lay about as far below.", "r²SCAN can give a metal moments that are too large, or that the real one lacks, and can choose the wrong order."], "caution": "Some of these results are doubtful; see the notes after them.", "structure": {"cell": {"a": 3.587, "c": 10.686}, "sites": [["Fe", "2g", 0, 0, 0.3405], ["Ni", "1c", 0.5, 0.5, 0], ["Ni", "2e", 0, 0.5, 0.5], ["Ni", "2h", 0.5, 0.5, 0.3387], ["Ni", "4i", 0, 0.5, 0.1803], ["Sb", "1a", 0, 0, 0]], "relaxed_in": "r²SCAN", "before_relaxation": {"source": "a calculated one from the Alexandria database", "space_group": "P4/mmm", "cell": {"a": 3.624, "c": 10.733}, "sites": [["Fe", "2g", 0, 0, 0.3407], ["Ni", "1c", 0.5, 0.5, 0], ["Ni", "2e", 0, 0.5, 0.5], ["Ni", "2h", 0.5, 0.5, 0.3391], ["Ni", "4i", 0, 0.5, 0.1804], ["Sb", "1a", 0, 0, 0]]}}, "values": {"formation_energy_eV_per_atom": -0.103, "energy_above_hull_meV_per_atom": 27, "cohesive_energy_eV_per_atom": 4.58, "band_gap_eV": 0.0, "states_at_fermi_level_per_eV_per_atom": 0.55, "unenhanced_sommerfeld_coefficient_mJ_per_K2_per_mol_of_atoms": 1.29, "density_g_per_cm3": 9.2, "volume_Å3_per_atom": 11.46, "magnetic_order": "antiferromagnetic", "kind_of_order_is_decided_in_this_method": false, "net_moment_μB_per_formula_unit": 0.0, "formation_energy_with_spin_orbit_eV_per_atom": -0.102, "band_gap_with_spin_orbit_eV": 0.0, "states_at_fermi_level_with_spin_orbit_per_eV_per_atom": 0.55, "dimensions_of_bonding": 3, "is_polar": false, "nearest_neighbours_Å": {"Fe–Ni": 2.47, "Ni–Ni": 2.47, "Ni–Sb": 2.54}, "neighbours": {"Fe": "12 Ni (4 at 2.47, 4 at 2.48 and 4 at 2.54 Å) [cuboctahedron]", "Ni1": "4 Sb at 2.54 Å and 8 Ni at 2.63 Å [cuboctahedron]", "Ni2": "4 Fe at 2.47 Å and 8 Ni (4 at 2.49 and 4 at 2.54 Å) [cuboctahedron]", "Ni3": "8 Ni (4 at 2.47 and 4 at 2.49 Å) and 4 Fe at 2.54 Å [cuboctahedron]", "Ni4": "8 Ni (2 at 2.47, 4 at 2.54 and 2 at 2.63 Å), 2 Fe at 2.48 Å and 2 Sb at 2.63 Å [cuboctahedron]", "Sb": "12 Ni (4 at 2.54 and 8 at 2.63 Å) [cuboctahedron]"}, "shortest_distances_of_other_pairs_Å": {"Fe–Fe": 3.41, "Sb–Sb": 3.59, "Fe–Sb": 3.64}, "lowest_mixture_of_other_formulas": [{"formula": "FeNi3", "space_group": "Pm-3m", "share_of_atoms": 0.533, "formation_energy_eV_per_atom": -0.13, "structure_is_from": "the Materials Project"}, {"formula": "FeNi8", "space_group": "I4/mmm", "share_of_atoms": 0.3, "formation_energy_eV_per_atom": -0.06, "structure_is_from": "Alexandria"}, {"formula": "NiSb", "space_group": "P6_3/mmc", "share_of_atoms": 0.167, "formation_energy_eV_per_atom": -0.255, "structure_is_from": "the Materials Project"}], "energy_above_that_mixture_meV_per_atom": 27}, "notes_on_the_results": {"notes": ["The formation energy is relative to ferromagnetic bcc Fe, ferromagnetic fcc Ni and rhombohedral Sb.", "The relaxed crystal is itself among the listed phases, one from Alexandria.", "The magnetic order is undecided, since the lowest states are too close to rank with confidence."]}, "run_times": {"relaxation_and_ground_state": ["The learned potential PET-OMat, first guess at the structure, which DFT may not use (12 atoms): 10 s on 4 vCPUs (AMD EPYC).", "r²SCAN single point, 7 runs (12 atoms): from 12 s (100 k-points, spin-polarised) to 44 s (324 k-points, spin-polarised, light settings) on 4 vCPUs (AMD EPYC), summing to 3.0 min.", "r²SCAN single point, 13 runs (spin-polarised): from 16 s (12 atoms, 784 k-points) to 54 s (24 atoms, 392 k-points) on 16 vCPUs (AMD EPYC), summing to 5.8 min.", "r²SCAN relaxation (12 atoms, 288 k-points, spin-polarised, 5 steps): 22 s on 16 vCPUs (AMD EPYC).", "r²SCAN single point with band energies (24 atoms, 392 k-points, bands at 100 k-points, spin-polarised): 71 s on 16 vCPUs (AMD EPYC).", "r²SCAN single point with density of states (24 atoms, 98 k-points, 784-point k-mesh for the density of states, spin-polarised): 60 s on 16 vCPUs (AMD EPYC).", "r²SCAN+SOC single point with density of states (24 atoms, 98 k-points, 784-point k-mesh for the density of states): 2.9 min on 16 vCPUs (AMD EPYC).", "Together these used 3.2 vCPU-hours."]}}